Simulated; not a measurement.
{"formula": "Al2TiCl8", "space_group": "C2/c", "property": "altermagnetism and spin splitting", "method": {"name": "r²SCAN+U+rVV10 (U = 1.4 eV on Ti)", "program": "dft", "known_error": "Its classing of a given order agreed with a second analysis for all 137 antiferromagnets in our tests, so it is as sure as the calculated order and structure."}, "notes": ["These values belong to the calculated collinear order, which may well not be the real one, and another order would have others.", "The remaining notes are on the crystal's structure and ground state.", "In our tests on five chlorides and bromides, the gap in r²SCAN with a U was up to 1.5 eV too narrow.", "r²SCAN+U+rVV10 can choose the wrong magnetic order, or give one to a crystal that really has none."], "values": {"is_altermagnet": false, "largest_spin_moment_within_a_sphere_μB": 1.58}, "structure": {"cell": {"a": 17.004, "b": 7.495, "c": 11.8, "beta": 131.48}, "sites": [["Al", "8f", 0.0924, 0.2427, 0.0364], ["Ti", "4e", 0, 0.4875, 0.25], ["Cl", "8f", 0.0663, 0.2611, 0.6825], ["Cl", "8f", 0.0893, 0.2418, 0.2176], ["Cl", "8f", 0.1592, 0.4891, 0.0347], ["Cl", "8f", 0.1697, 0.0133, 0.0525]], "relaxed_in": "r²SCAN+U+rVV10 (U = 1.4 eV on Ti)", "starting_structure": "a measured one from the Crystallography Open Database"}, "ground_state": {"method": "r²SCAN+U+rVV10", "program": "dft", "energy_above_hull_meV_per_atom": 21, "magnetic_order": "antiferromagnetic"}, "notes_on_the_results": {"notes": ["In the calculated order, spins are opposed in all of the Ti–Ti pairs at 5.90 Å and in all at 7.30 Å. The real crystal's pattern can be another.", "It isn't an altermagnet, since an inversion takes one spin's atoms to the other's, which makes the two spins' bands the same at every k-point. None of the orders that were searched is one."]}}